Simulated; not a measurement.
{"formula": "Na3CuBr4", "space_group": "I-42m", "property": "band gap", "method": {"name": "HSE06, without phonons or spin–orbit coupling, but for the values that name the coupling", "program": "dft", "known_error": "In our tests on 80 compounds of Cu or Ag, HSE06 missed the measured gap by 0.35 eV on average, and was usually too narrow."}, "notes": ["The remaining notes are on the crystal's structure and ground state.", "r²SCAN binds monovalent Cu in halides too weakly against divalent Cu and the metal, by 0.3 to 0.5 eV for each Cu atom in our tests against measurement. So it makes the real CuCl, CuBr and CuI unstable, and halides with less Cu too stable."], "caution": "The crystal's structure or ground state is in some doubt; see the notes after the results.", "structure": {"cell": {"a": 6.34, "c": 12.172}, "sites": [["Na", "2a", 0, 0, 0], ["Na", "4d", 0, 0.5, 0.25], ["Cu", "2b", 0, 0, 0.5], ["Br", "8i", 0.2261, 0.2261, 0.3857]], "relaxed_in": "r²SCAN+rVV10", "starting_structure": "a calculated one from the Alexandria database"}, "values": {"band_gap_eV": 3.57, "gap_type": "direct", "valence_top_at": "Γ", "conduction_bottom_at": "Γ", "least_direct_gap_eV": 3.57, "band_gap_with_spin_orbit_eV": 3.54}, "ground_state": {"method": "r²SCAN+rVV10", "program": "dft", "energy_above_hull_meV_per_atom": 127, "band_gap_eV": 2.16, "magnetic_order": "none"}, "notes_on_the_results": {"notes": ["The gap with spin–orbit coupling is HSE06's, less the 0.03 eV that the coupling takes from the gap in r²SCAN on this structure.", "The remaining notes are on the crystal's structure and ground state.", "Started from a learned potential's guess instead, DFT relaxes the crystal into another form, with space group I-42m and 27.02 Å³ per atom, which is 8 meV per atom lower, and which the energy above the hull doesn't count."]}, "run_times": {"this_property": ["HSE06 single point with band energies (8 atoms, 75 k-points, bands at 4 k-points): 24 s on 16 vCPUs (Intel Xeon).", "r²SCAN single point, 2 runs (8 atoms): 8 s (36 k-points) and 8 s (147 k-points) on 4 vCPUs (Intel Xeon).", "r²SCAN single point with band energies, 2 runs (8 atoms, 36 k-points): 6 s (bands at 3 k-points) and 14 s (bands at 49 k-points) on 4 vCPUs (Intel Xeon).", "r²SCAN+SOC single point with band energies (8 atoms, 36 k-points, with a search for the band edges over many further k-points): 18 s on 16 vCPUs (Intel Xeon).", "Together these used 14 vCPU-minutes.", "Of these, the runs added for a study of the band edges with spin–orbit coupling (methods run: r²SCAN, r²SCAN+SOC) used 7.2 vCPU-minutes.", "A calculation may also rest on runs that weren't added for it."]}}